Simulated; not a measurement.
{"molecule": "GeF(NH2)", "what": "The cross section and rate for the ionisation of amidofluorogermanium by electrons, with its polarisability, in the gas", "formula": "H2FGeN", "ligands": {"NH2": "amido"}, "about": "Each species is calculated as one molecule in vacuum, in its lowest form found. Molecules are chosen to fill series, and some have never been made.", "series": ["The ions of MF(NH2), in the gas", "The ions of Ge(NH2)X, in the gas", "The ions of GeFX, in the gas", "The ions of GeFₙ(NH2), in the gas", "The ions of GeF₂₋ₙ(NH2)ₙ, in the gas", "The ions of GeF(NH2)ₙ, in the gas"], "method": {"structure": "The lowest form found of the neutral, a singlet, from starts that the learned potential OrbMol-v2 proposed. It was relaxed in ωB97X-D3(BJ), in PySCF.", "cross_section": "The binary-encounter-Bethe (BEB) model of Kim and Rudd (Phys. Rev. A 50, 3954), a formula with no fitted constant, on the binding and kinetic energies of Hartree–Fock orbitals from PySCF 2.15.1. Those are in def2-TZVP. The level with the largest share (95%) of the orbital that ωB97X-D3(BJ)'s ion lacks is moved to ωB97M-V's vertical ionisation energy, as is any that lies above that, and the others keep Hartree–Fock's energies, which are often too deep. The rates depend strongly on those levels, so they're rougher than the peak. It's the total over all the ions that a collision gives, but leaves out excitation followed by autoionisation. Orbitals of like energies are listed together. Atoms beyond Ne have that basis uncontracted, and SBKJC core potentials, after Huo and Kim (Chem. Phys. Lett. 319, 576). Ionisation from those cores is left out.", "on_G₀W₀'s_levels": "The same sum, on ωB97X-D3(BJ)'s orbitals in that basis, with their binding energies from PySCF's G₀W₀ (density-fitted, by analytic continuation), and with no level moved. Each estimates a band of the photoelectron spectrum, without spin–orbit coupling, though beyond about 20 eV a real band often breaks up into satellites. Levels that DFT puts deeper than 40 eV only keep DFT's energies, and are marked so. A level's make-up is Löwdin's, in the free atoms' orbitals.", "dipole_and_polarisability": "ωB97M-V without its VV10 term, in PySCF, with all electrons in x2c-TZVPPall and diffuse functions. The polarisability is the electronic part alone, from the dipole in small static fields."}, "checks_against_measurements": ["On 13 measured peak cross sections of main-group molecules (etchants, CO2 and halides of Si, Ga, Ge and Sn), BEB on Hartree–Fock's levels is off by a mean of 1.54 Å² (20.6%), and it misses the limits that were set beforehand (20% in values, 50% in their differences, and 85% of those with the right sign). Its mean signed error is -9.8%, and its largest is 3.71 Å². Its differences between related molecules are 38% off, and 10 of the 11 that are clearly not zero have the right sign. On those 13, BEB on G₀W₀'s levels is off by 22.7%, and misses the limits too. On 7 more (alcohols, oxides of nitrogen and C2H2), which are too few to judge, the two are off by 12.5% and 20.6%, or 16.1% and 19.5% with a rough value for SiMe4.", "The rates, and the cross sections away from the peak, aren't checked.", "On 240 measured photoelectron bands up to 20 eV, of 50 small closed-shell molecules with no metal (matched in order), G₀W₀ is off by a mean of 0.24 eV (1.6%) and at most 1.0 eV, which passes the limit of 3% that was set beforehand. On 58 measured first bands of closed shells, many with heavy atoms, G₀W₀ is off by a mean of 0.15 eV (1.3%) and at most 0.5 eV, which passes the limit of 3% that was set beforehand. Radicals' aren't checked.", "On 16 measured polarisabilities (of hydrides, halides, three metallocenes and OsO4), ωB97M-V is off by a mean of 0.31 Å³ (3.6%), which passes the limit of 6% that was set beforehand, as do its trends. It had no case like this one, so this counts as unchecked."], "vertical_ionisation_energy_eV": {"ωB97M-V": 10.4, "PBE0-D3(BJ)": 10.29, "r²SCAN-D4": 10.21, "B2GP-PLYP-D3(BJ)": 10.38, "CCSD(T)": 10.49}, "Hartree–Fock_orbitals_[binding_eV,kinetic_eV,electrons]": [[10.5, 25.2, 2, "moved to the ionisation energy"], [11.5, 38.1, 2], [15.7, 68.1, 2], [16.3, 78.8, 2], [16.6, 69.1, 2], [18.2, 36.2, 2], [19.6, 45.0, 2], [30.9, 48.9, 2], [41.2, 103.2, 2], [423.2, 601.9, 2], [713.8, 1013.4, 2]], "BEB_cross_section_Å²": {"12 eV": 0.268, "15 eV": 0.931, "20 eV": 2.14, "30 eV": 4.17, "50 eV": 5.92, "70 eV": 6.39, "100 eV": 6.35, "200 eV": 5.22, "500 eV": 3.16, "1000 eV": 1.94}, "its_peak": {"eV": 81, "Å²": 6.44}, "BEB_rate_coefficient_for_Maxwellian_electrons_m³_per_s": {"kT = 2 eV": {"value": 1.5e-16, "with_the_methods'_highest_and_lowest_ionisation_energies": [1.4e-16, 1.6e-16]}, "kT = 3 eV": {"value": 1.2e-15, "with_the_methods'_highest_and_lowest_ionisation_energies": [1.2e-15, 1.3e-15]}, "kT = 5 eV": {"value": 8e-15, "with_the_methods'_highest_and_lowest_ionisation_energies": [7.8e-15, 8.3e-15]}, "kT = 10 eV": {"value": 4.2e-14, "with_the_methods'_highest_and_lowest_ionisation_energies": [4.2e-14, 4.3e-14]}}, "on_G₀W₀'s_levels": {"G₀W₀_levels_[binding_eV,kinetic_eV,electrons,make-up]": [[10.4, 32.1, 2, "39% Ge 4s, 28% Ge 4p"], [10.6, 40.5, 2, "86% N 2p"], [14.0, 77.7, 4, "89% F 2p"], [14.9, 64.3, 2, "60% F 2p, 25% N 2p"], [17.1, 35.9, 2, "64% N 2p, 30% H 1s"], [17.9, 37.4, 2, "34% Ge 4s, 32% N 2p"], [26.9, 49.7, 2, "62% N 2s, 26% H 1s"], [35.2, 103.3, 2, "89% F 2s"], [392.0, 601.4, 2, "100% N 1s", "DFT's"], [672.2, 1012.9, 2, "100% F 1s", "DFT's"]], "BEB_cross_section_Å²": {"12 eV": 0.323, "15 eV": 1.04, "20 eV": 2.53, "30 eV": 4.75, "50 eV": 6.66, "70 eV": 7.15, "100 eV": 7.08, "200 eV": 5.79, "500 eV": 3.5, "1000 eV": 2.14}, "its_peak": {"eV": 80, "Å²": 7.19}, "BEB_rate_coefficient_for_Maxwellian_electrons_m³_per_s": {"kT = 2 eV": 1.7e-16, "kT = 3 eV": 1.4e-15, "kT = 5 eV": 9.2e-15, "kT = 10 eV": 4.8e-14}, "agreement": "Its first level, at 10.44 eV, is within 1% of ωB97M-V's vertical ionisation energy without its spin–orbit shift. Its peak is 12% above that on Hartree–Fock's levels, and its rate at kT = 3 eV is 15% above theirs."}, "in_ωB97M-V": {"dipole_moment_D": 2.6, "mean_polarisability_Å³": 6.12}, "atoms_in_ωB97X-D3(BJ)_Å": "Ge 0.000 0.000 0.000; F -1.175 -0.841 -1.025; N -1.218 0.485 1.247; H -2.197 0.249 1.173; H -0.995 1.013 2.076", "run_times": ["ωB97X-D3(BJ) relaxations of a neutral species, with its vibrations, and its single points in four functionals and with spin–orbit coupling, and its ions at that structure, its Hartree–Fock orbitals and its dipole in small fields, in PySCF (5 atoms): 251 s on 4 vCPUs (AMD EPYC).", "ωB97X-D3(BJ) single points of a neutral and its cation, with the neutral's Hartree–Fock orbitals and G0W0 levels, in PySCF (5 atoms): 26 s on 4 vCPUs (Intel Xeon)."]}